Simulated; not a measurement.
{"formula": "Ru2PdPt3", "space_group": "P4/mmm", "property": "magnetic ordering temperature, exchange couplings and magnons", "method": {"name": "r²SCAN linear response, with a classical Monte Carlo", "program": "The DFT code and UppASD 6.0.2"}, "notes": ["The spins are turned slightly, with all the electrons free to relax, and the energy is mapped on E = −Σ J e·e over pairs of unit vectors, so a positive J favours parallel spins.", "The model leaves out anisotropy, which can hold a collinear order against a small gain.", "The Curie–Weiss temperature is much rougher than an ordering temperature, and can have the wrong sign where couplings compete.", "A coupling's neighbours are the number of such pairs that an atom of its first site has, on average.", "An element's sites are numbered as they come in the structure.", "The values leave out spin–orbit coupling."], "caution": "Some of these results are doubtful; see the notes after them.", "structure": {"cell": {"a": 2.733, "c": 11.755}, "sites": [["Ru", "2g", 0, 0, 0.3337], ["Pd", "1a", 0, 0, 0], ["Pt", "1d", 0.5, 0.5, 0.5], ["Pt", "2h", 0.5, 0.5, 0.1747]], "relaxed_in": "r²SCAN", "starting_structure": "a calculated one from the Alexandria database"}, "values": {"curie_temperature_K": null, "mean_field_temperature_K": null, "curie_weiss_temperature_K": 83, "model_keeps_the_order": false, "magnon_bandwidth_meV": null, "mean_spins_with_what_they_induce_μB": {"Ru": 0.88}, "chief_couplings": [{"pair": "Ru–Ru", "distance_Å": 2.73, "neighbours": 4, "J_meV": 4.17}, {"pair": "Ru–Ru", "distance_Å": 3.87, "neighbours": 4, "J_meV": 0.52}, {"pair": "Ru–Ru", "distance_Å": 3.91, "neighbours": 1, "J_meV": -0.46}, {"pair": "Ru–Ru", "distance_Å": 4.77, "neighbours": 4, "J_meV": 1.17}, {"pair": "Ru–Ru", "distance_Å": 5.47, "neighbours": 4, "J_meV": -1.7}, {"pair": "Ru–Ru", "distance_Å": 5.5, "neighbours": 4, "J_meV": -2.63}, {"pair": "Ru–Ru", "distance_Å": 6.11, "neighbours": 8, "J_meV": 0.45}, {"pair": "Ru–Ru", "distance_Å": 8.2, "neighbours": 4, "J_meV": 1.01}, {"pair": "Ru–Ru", "distance_Å": 11.01, "neighbours": 4, "J_meV": 0.5}]}, "ground_state": {"method": "r²SCAN", "program": "dft", "energy_above_hull_meV_per_atom": 51, "magnetic_order": "ferromagnetic"}, "notes_on_the_results": {"notes": ["In this calculation it is a metal. The moments on Pd (0.11 μB), Pt1 (0.22 μB) and Pt2 (0.15 μB) count as induced, and not as spins. Induced moments are by Hirshfeld's partitioning.", "All of one atom's couplings add up to: Ru +21.5 meV. The model fades them out between 12 and 24 Å, and each sum is of the faded ones, though the chief couplings are given whole. Couplings that aren't listed change these sums markedly.", "Cooled in UppASD, the model ends in another collinear order, 5.6 meV per spin below this order. That gain is 34.1% of the cooled state's energy. In that state the Ru–Ru pairs at 4.77 Å that are parallel in this order have a mean cosine of −1.00, and the Ru–Ru pairs at 5.50 Å that are parallel in this order have a mean cosine of −1.00.", "In a classical Monte Carlo (UppASD) the cooled state orders at 112 K, against 126 K in mean field. Since that state isn't the collinear order that was calculated, neither of its temperatures is given as a value. Couplings from small turns may not hold so far from the calculated order, so they suggest only that turning some spins would lower it. Moments this small change their size as they turn, which the model leaves out, so the temperatures may be wrong by a factor of two or more.", "The response is on a k-mesh of 972 points, with a smearing of 0.1 eV.", "A metal's distant couplings converge slowly. In our test on 142 metals of up to 16 atoms, by the force theorem, a k-mesh 1.5 times as fine, with the couplings faded out by 36 Å, changed the mean-field temperature by a median 1%. It changed those stiffnesses and magnon speeds that we would give as values by a median 3%, and one in ten by over 14%, and it reversed the order's stability against small turns in 9 of the metals.", "The remaining notes are on the crystal's structure and ground state.", "DFT often gives a metal weak moments that the real one lacks, so this one's may not be real.", "The ground state leaves out spin–orbit coupling, which is strong on Ru, and can change or remove the moments, and with them the order and any gap."]}, "run_times": {"this_property": ["r²SCAN single point (6 atoms, 196 k-points, spin-polarised, light settings): 9 s on 4 vCPUs (Intel Xeon).", "r²SCAN single point with exchange couplings (6 atoms, 972 k-points, spin-polarised): 12 min on 8 vCPUs (Intel Xeon).", "UppASD, classical Heisenberg Monte Carlo temperature scan with the model's ground state (2 spins and 1,308 couplings per cell, supercells of some thousands of spins): 8.1 min on 4 vCPUs (Intel Xeon).", "Together these used 2.1 vCPU-hours."]}}